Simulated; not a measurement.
{"formula": "RbFeCl3", "space_group": "C2/c", "property": "a calculation that gave no result", "of": {"calculation": "magnetocrystalline anisotropy", "settings": {"functional": "r2SCAN", "self-consistent": false}}, "method": {"name": "magnetocrystalline anisotropy, for the crystal as relaxed in r²SCAN+U (U = 2.5 eV on Fe)", "program": "dft"}, "notes": ["The remaining notes are on the crystal's structure and ground state.", "In our tests on five chlorides and bromides, the gap in r²SCAN with a U was up to 1.5 eV too narrow.", "r²SCAN+U can choose the wrong magnetic order, or give one to a crystal that really has none.", "With a U, an order of the d orbitals can distort a crystal far more than it really does."], "structure": {"cell": {"a": 7.06, "b": 12.34, "c": 6.044, "beta": 92.22}, "sites": [["Rb", "4e", 0, 0.3307, 0.25], ["Fe", "4a", 0, 0, 0], ["Cl", "4e", 0, 0.838, 0.25], ["Cl", "8f", 0.2425, 0.0796, 0.2731]], "relaxed_in": "r²SCAN+U (U = 2.5 eV on Fe)", "starting_structure": "a calculated one from the Materials Cloud three-dimensional crystals database, as copied in the data set Massive Atomic Diversity"}, "ground_state": {"method": "r²SCAN+U", "program": "dft", "energy_above_hull_meV_per_atom": 0, "magnetic_order": "antiferromagnetic"}, "notes_on_the_results": {"notes": ["The anisotropy is not settled, since the spins' response to spin–orbit coupling comes out unstable. An unstable response may be the method's fault, or the calculated collinear order may be no minimum.", "The remaining notes are on the crystal's structure and ground state.", "The crystal's relaxation began in space group P6_3/mmc with 10 atoms in the primitive cell, and didn't keep that symmetry."]}, "run_times": {"this_calculation": ["r²SCAN single point with force-theorem magnetic anisotropy, stopped by an error, 3 runs (20 atoms, 18 k-points, spin-polarised): 4.7 to 7.3 min each on 16 vCPUs (AMD EPYC), summing to 17 min."]}}